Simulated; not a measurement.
{"formula": "Cu3O2(BO3)", "space_group": "P2_1/c", "property": "Bader charges", "method": {"name": "r²SCAN, with Bader's analysis of the density", "program": "our DFT code", "known_error": "In our tests on over 100 crystals, our DFT code's and VASP's mean charges of an element differed by 0.01 e in the median, and by about 0.3 e at most, in perchlorates, where our DFT code's match a calculation with all the electrons."}, "notes": ["Sites are numbered by element in the order of the structure's list, and are given only where an element's atoms differ by 0.05 e or more.", "A Bader charge is not an oxidation state: in a salt it's usually smaller, and in an alloy it also counts how the atoms share the space.", "Our own script averages the atoms' charges, and gives any maximum of the density on a bond between two like atoms of a non-metal or metalloid to those atoms.", "The remaining notes are on the crystal's structure and ground state.", "r²SCAN can choose the wrong magnetic order, or give one to a crystal that really has none."], "caution": "The crystal's structure or ground state is in some doubt; see the notes after the results.", "values": {"mean_charges_e": {"Cu": 1.27, "B": 2.41, "O": -1.24}, "charges_of_unlike_sites_e": {"Cu1": 1.23, "Cu2": 1.3, "Cu3": 1.25, "Cu4": 1.3, "O1": -1.02, "O2": -1.05, "O3": -1.36, "O4": -1.36, "O5": -1.42}, "mean_basin_volumes_Å3": {"Cu": 9.2, "B": 1.6, "O": 12.1}}, "structure": {"cell": {"a": 3.238, "b": 11.666, "c": 9.705, "beta": 101.54}, "sites": [["Cu", "2a", 0, 0, 0], ["Cu", "2d", 0.5, 0, 0.5], ["Cu", "4e", -0.0069, 0.2192, 0.4934], ["Cu", "4e", 0.509, 0.6157, 0.262], ["B", "4e", 0.4797, 0.6371, 0.7442], ["O", "4e", -0.1156, 0.0767, 0.3947], ["O", "4e", 0.0459, 0.1439, 0.0909], ["O", "4e", 0.475, 0.7388, 0.6716], ["O", "4e", 0.4325, 0.537, 0.6669], ["O", "4e", 0.4712, 0.1385, 0.6131]], "relaxed_in": "r²SCAN", "starting_structure": "a calculated one from the Materials Project"}, "ground_state": {"method": "r²SCAN", "program": "our DFT code", "energy_above_hull_meV_per_atom": 28, "magnetic_order": "antiferromagnetic"}, "notes_on_the_results": {"notes": ["The remaining notes are on the crystal's structure and ground state.", "The crystal's relaxation moved far from the starting structure.", "Without a U, the gap in r²SCAN of a compound with moments on an open d shell can be several times too narrow."]}, "run_times": {"this_property": ["Our DFT code, r²SCAN single point with Bader charges (36 atoms, 108 k-points, spin-polarised): 1.8 min on 16 vCPUs (AMD EPYC)."]}}